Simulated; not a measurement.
{"formula": "Ba4TeS3", "space_group": "Cmmm", "property": "infrared spectrum", "method": {"name": "r²SCAN+rVV10, from the harmonic vibrations at Γ and the Born charges, with the response to a field in r²SCAN", "program": "dft", "known_error": "In our tests of r²SCAN on 200 measured infrared and Raman lines of 41 crystals, half of the frequencies were within 1.6% and nine in ten within 7%, soft ones worst, but no intensity was compared with a measurement."}, "notes": ["By symmetry, the optical modes are 2Ag + 2B1g + B2g + B3g, seen in Raman spectra alone; 4B1u + 5B2u + 5B3u, seen in infrared spectra alone; and Au, seen in neither.", "Only a few kinds of bond are examined in naming a mode's motion, so it may also stretch others.", "The lines are at their harmonic, transverse frequencies. Stability away from Γ wasn't calculated. Intensities are areas, averaged over directions and for a mole of the formula as it's written. A relative one has the largest as 100, and is null where symmetry forbids the line. Brackets give the direction of the field that is absorbed. Only the main shares of the kinetic energy are given.", "The values leave out spin–orbit coupling.", "The remaining notes are on the crystal's structure and ground state.", "The gap in r²SCAN+rVV10 is typically 20 to 30% too narrow, by our tests.", "With spin–orbit coupling a gap in r²SCAN+rVV10 is usually too narrow, so it needn't be nearer the real one than the gap without."], "caution": "Some of these results are doubtful; see the notes after them.", "structure": {"cell": {"a": 9.276, "b": 13.112, "c": 4.629}, "sites": [["Ba", "4g", 0.2345, 0, 0], ["Ba", "4j", 0, 0.2426, 0.5], ["Te", "2c", 0.5, 0, 0.5], ["S", "2d", 0, 0, 0.5], ["S", "4e", 0.25, 0.25, 0]], "relaxed_in": "r²SCAN+rVV10", "starting_structure": "a calculated one from the Alexandria database"}, "values": {"infrared_active_lines": 14, "strongest_line_cm-1": 141, "its_intensity_km_per_mol": 649, "total_intensity_km_per_mol": 2585, "highest_polar_longitudinal_frequency_cm-1": 238, "lines": [{"frequency_cm-1": 54, "symmetry": "B3u (∥ a)", "relative_intensity": 2, "raman_active": false, "kinetic_energy": "Ba 74%, Te 20%"}, {"frequency_cm-1": 55, "symmetry": "B1u (∥ c)", "relative_intensity": 2, "raman_active": false, "kinetic_energy": "Ba 73%, Te 21%"}, {"frequency_cm-1": 55, "symmetry": "B1g", "relative_intensity": null, "raman_active": true, "kinetic_energy": "Ba 100%"}, {"frequency_cm-1": 60, "symmetry": "B3g", "relative_intensity": null, "raman_active": true, "kinetic_energy": "Ba 100%"}, {"frequency_cm-1": 81, "symmetry": "B2u (∥ b)", "relative_intensity": 15, "raman_active": false, "kinetic_energy": "Ba 69%, Te 30%"}, {"frequency_cm-1": 87, "symmetry": "B2g", "relative_intensity": null, "raman_active": true, "kinetic_energy": "Ba 100%"}, {"frequency_cm-1": 91, "symmetry": "Ag", "relative_intensity": null, "raman_active": true, "kinetic_energy": "Ba 100%"}, {"frequency_cm-1": 110, "symmetry": "B1u (∥ c)", "relative_intensity": 10, "raman_active": false, "kinetic_energy": "Te 62%, Ba 35%", "motion": "stretches Ba–Te"}, {"frequency_cm-1": 120, "symmetry": "B3u (∥ a)", "relative_intensity": 14, "raman_active": false, "kinetic_energy": "Te 59%, Ba 35%", "motion": "stretches Ba–Te"}, {"frequency_cm-1": 120, "symmetry": "B1g", "relative_intensity": null, "raman_active": true, "kinetic_energy": "Ba 100%"}, {"frequency_cm-1": 123, "symmetry": "B2u (∥ b)", "relative_intensity": 2, "raman_active": false, "kinetic_energy": "Te 51%, Ba 42%", "motion": "stretches Ba–Te"}, {"frequency_cm-1": 130, "symmetry": "B3u (∥ a)", "relative_intensity": 84, "raman_active": false, "kinetic_energy": "S 87%", "motion": "stretches Ba–S"}, {"frequency_cm-1": 130, "symmetry": "B1u (∥ c)", "relative_intensity": 82, "raman_active": false, "kinetic_energy": "S 87%", "motion": "stretches Ba–S"}, {"frequency_cm-1": 138, "symmetry": "Ag", "relative_intensity": null, "raman_active": true, "kinetic_energy": "Ba 100%", "motion": "stretches Ba–Te"}, {"frequency_cm-1": 141, "symmetry": "B2u (∥ b)", "relative_intensity": 100, "raman_active": false, "kinetic_energy": "S 86%", "motion": "stretches Ba–S"}, {"frequency_cm-1": 147, "symmetry": "Au", "relative_intensity": null, "raman_active": false, "kinetic_energy": "S 100%", "motion": "stretches Ba–S"}, {"frequency_cm-1": 156, "symmetry": "B3u (∥ a)", "relative_intensity": 12, "raman_active": false, "kinetic_energy": "S 94%", "motion": "stretches Ba–S"}, {"frequency_cm-1": 169, "symmetry": "B2u (∥ b)", "relative_intensity": 10, "raman_active": false, "kinetic_energy": "S 95%", "motion": "stretches Ba–S"}, {"frequency_cm-1": 175, "symmetry": "B1u (∥ c)", "relative_intensity": 38, "raman_active": false, "kinetic_energy": "S 91%", "motion": "stretches Ba–S"}, {"frequency_cm-1": 199, "symmetry": "B3u (∥ a)", "relative_intensity": 21, "raman_active": false, "kinetic_energy": "S 95%", "motion": "stretches Ba–S"}, {"frequency_cm-1": 208, "symmetry": "B2u (∥ b)", "relative_intensity": 7, "raman_active": false, "kinetic_energy": "S 99%", "motion": "stretches Ba–S"}]}, "ground_state": {"method": "r²SCAN+rVV10", "program": "dft", "energy_above_hull_meV_per_atom": 41, "magnetic_order": "none"}, "notes_on_the_results": {"notes": ["The second strongest line, at 130 cm⁻¹, is 84% as strong as the strongest, so a small error could make them change places.", "The Born charges, as means over directions and each element's atoms, are 2.56 for Ba, −2.32 for Te and −2.64 for S."]}, "run_times": {"this_property": ["r²SCAN+rVV10 finite-difference Γ-point phonons with their ground state (8 atoms, 54 k-points): 40 s on 16 vCPUs (Intel Xeon).", "r²SCAN DFPT permittivity and Born charges with their ground state (8 atoms, 54 k-points, further k-points of its own for the field's response): 19 s on 16 vCPUs (AMD EPYC).", "Together these used 16 vCPU-minutes."]}}